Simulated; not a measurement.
{"formula": "Ti3Ir2Cu", "space_group": "Cmmm", "property": "orbital make-up of the electronic states", "method": {"name": "r²SCAN, with Löwdin's projections of the states", "program": "our DFT code", "known_error": "In our tests on 61 crystals, our DFT code and VASP agreed within 0.05 eV on a centre and 1 point on a share nine times in ten, but another choice of orbitals often changes a share by 10 to 60% of itself, and typically moves a centre by 0.1 eV, or by 0.3 for an early metal's d and 0.7 for a metal's p."}, "notes": ["Our DFT code projects the states on free atoms' orbitals, made orthogonal by Löwdin's method, and our own script averages over energy, so counts and shares are approximate.", "A shell's centre is the mean energy of the middle 80% of its filled states, over all its element's atoms, and its marks are the means around their 10% and 90% points. Its count includes its share of the bonds, so a formally empty shell has one too.", "Energies are from the Fermi level, and states are counted down to −12 eV, or −17 for Ti 3d. A shell may have gaps between its marks, so its centre is a mean and needn't be a level. Weight in a distant band can pull a mark far out, and the centre too.", "Densities of states are of both spins, and are converged to about 5%, except beside narrow peaks and in dips. Those at the Fermi level are averaged over about 0.1 eV, so beside a steep edge they take in its tail.", "The rest of the states lies in shells that aren't named, such as most elements' outer s, or in no orbital, as between the atoms. Most metals' empty p shells aren't projected on, so their neighbours' counts and shares take in part of that weight.", "These states are calculated without spin–orbit coupling, which would split Ir 5d."], "caution": "The crystal's structure or ground state is in some doubt; see the notes after the results.", "values": {"filled_shells": {"Ti 3d": {"electrons_per_atom": 2.9, "centre_eV": -2.78, "lower_mark_eV": -5.4, "upper_mark_eV": -0.5}, "Ir 5d": {"electrons_per_atom": 7.9, "centre_eV": -4.04, "lower_mark_eV": -5.6, "upper_mark_eV": -2.4}, "Cu 3d": {"electrons_per_atom": 9.7, "centre_eV": -3.64, "lower_mark_eV": -4.5, "upper_mark_eV": -2.4}}, "states_at_the_fermi_level_per_eV_per_atom": 0.47, "mean_states_per_eV_per_atom_in_ranges_from_the_fermi_level": {"−1.5 to 0 eV": 0.55, "−0.3 to 0 eV": 0.36, "0 to 0.3 eV": 0.97, "0 to 1.5 eV": 1.57}, "shares_at_the_fermi_level_percent": {"Ti 3d": 74, "Ir 5d": 18, "Cu 3d": 2, "the rest": 6}, "states_at_the_fermi_level_per_eV_per_atom_of_its_element": {"Ti 3d": 0.7, "Ir 5d": 0.26, "Cu 3d": 0.049}}, "structure": {"cell": {"a": 4.435, "b": 13.303, "c": 2.973}, "sites": [["Ti", "2a", 0, 0, 0], ["Ti", "4i", 0, 0.3376, 0], ["Ir", "4j", 0, 0.1691, 0.5], ["Cu", "2c", 0.5, 0, 0.5]], "relaxed_in": "r²SCAN", "starting_structure": "a calculated one from the Alexandria database"}, "ground_state": {"method": "r²SCAN", "program": "our DFT code", "energy_above_hull_meV_per_atom": 12, "magnetic_order": "none"}, "notes_on_the_results": {"notes": ["Within 1.5 eV of the Fermi level the density of states, per eV and atom and averaged over about 0.1 eV, is highest (1.94) at +0.45 eV. Within 1.5 eV of the Fermi level it is lowest (0.35) at −0.15 eV.", "The remaining notes are on the crystal's structure and ground state.", "The crystal's relaxation moved far from the starting structure."]}, "run_times": {"this_property": ["Our DFT code, r²SCAN single point with density of states (6 atoms, 972 k-points, 5,632-point k-mesh for the density of states): 24 s on 16 vCPUs (AMD EPYC)."]}}